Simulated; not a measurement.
{"formula": "NbMn2Pt3", "space_group": "P4/mmm", "property": "magnetic ground state among collinear orders", "method": {"name": "r²SCAN", "program": "dft", "known_error": "On metals of V to Ni other than oxides and halides in our tests, it told rightly whether a magnet has a net moment or is an antiferromagnet in 82 of 96, made strong magnets' net moments 14% too large on average, and gave moments to 13 of 22 that have no magnetic order. Its competing phases and elements may have used any of our builds. Put on one zero, their energies agreed within 0.13 meV per atom in nine of ten, but about one magnetic run in fifty ended in another state."}, "notes": ["The moments are spins alone, and a site's is that within a sphere whose radius is about 0.4 of its atom's shortest bond.", "The values with spin–orbit coupling rest on a further run, with no atom moved and the spins started along c. All the others leave it out.", "Plain r²SCAN's moments in the antiferromagnetic metals that we tested were about right where the measured ones are large, but 1 to 2 μB too high where those are about 2 μB or less. Plain r²SCAN also gives moments, small or large, to many metals that have no magnetic order.", "r²SCAN's large moments on Mn made several metals' volumes over 5% too large in our tests."], "caution": "Some of these results are doubtful; see the notes after them.", "structure": {"cell": {"a": 2.824, "c": 11.451}, "sites": [["Nb", "1a", 0, 0, 0], ["Mn", "2g", 0, 0, 0.3395], ["Pt", "1d", 0.5, 0.5, 0.5], ["Pt", "2h", 0.5, 0.5, 0.1745]], "relaxed_in": "r²SCAN", "starting_structure": "a calculated one from the Alexandria database"}, "values": {"magnetic_order": "antiferromagnetic", "kind_of_order_is_decided_in_this_method": true, "net_moment_μB_per_formula_unit": 0.0, "site_moments_μB": {"Nb": [0.2, -0.2], "Mn": [4.05, -4.05]}, "with_spin_orbit": {"sizes_of_spin_moments_μB": {"Nb": 0.19, "Mn": 4.03}}, "without_it_on_the_same_k_points": {"sizes_of_spin_moments_μB": {"Nb": 0.2, "Mn": 4.05}}, "list_of_orders": [{"order": "the ground state's order (spins opposed in all of the Mn–Mn pairs at 2.87 Å, none at 3.57 Å and none at 7.62 Å)", "energy_meV_per_magnetic_atom": -164}, {"order": "spins opposed in all of the Mn–Mn pairs at 2.87 Å, none at 3.57 Å and all at 7.62 Å", "energy_meV_per_magnetic_atom": -143}, {"order": "spins opposed in all of the Mn–Mn pairs at 2.87 Å, all at 3.57 Å and none at 7.62 Å", "energy_meV_per_magnetic_atom": -111}, {"order": "spins opposed in all of the Mn–Mn pairs at 2.87 Å, all at 3.57 Å and all at 7.62 Å", "energy_meV_per_magnetic_atom": -108}, {"order": "parallel spins", "energy_meV_per_magnetic_atom": 0}]}, "ground_state": {"method": "r²SCAN", "program": "dft", "energy_above_hull_meV_per_atom": 9}, "notes_on_the_results": {"notes": ["By their coarse meshes of k-points, the list's energies can be several meV off.", "Spins are opposed in all of the Mn–Mn pairs at 2.82 Å and in none at 3.68 Å. The spins form alternating (110) layers, 2.0 Å apart.", "This is the lowest state found from 13 collinear starts. The list's distances and energies, per Mn, are from rougher runs with fewer k-points, on the structure relaxed from parallel spins. With the two compared states relaxed and with the full k-points, this state lies 189 meV per Mn below parallel spins. The list leaves out further states, from −78 up."]}}